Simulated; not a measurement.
{"formula": "CaV2O6", "space_group": "C222", "property": "elastic stiffness", "method": {"name": "r²SCAN, from the stresses under strains of about 1% with the atoms relaxed, at 0 K", "program": "dft", "known_error": "In our tests of r²SCAN on semiconductors and insulators without moments, the bulk modulus was typically 6% from the measured one (167 crystals), and the shear modulus 4%, mostly too high (57)."}, "notes": ["The constants are the independent ones, in Voigt's notation, with x along a and y in the plane of a and b.", "The first three moduli are a polycrystal's, as Hill's means of Reuss's and Voigt's bounds, and they give the sound speeds and the Debye temperature. The hydrostatic bulk modulus is a single crystal's, in the limit of zero pressure. The minimum conductivity is Cahill's estimate of what vibrations alone would carry in the same solid fully disordered, at high temperature, and isn't the crystal's.", "An elastically stable crystal can still have unstable vibrations.", "The remaining notes are on the crystal's structure and ground state.", "In our tests on thirteen oxides of pentavalent V, the gap in r²SCAN was from 13% narrower than the measured one to 30% wider, and more often wider."], "values": {"bulk_modulus_GPa": 52.1, "shear_modulus_GPa": 20.9, "young_modulus_GPa": 55.3, "poisson_ratio": 0.32, "elastically_stable": true, "elastic_constants_GPa": {"C11": 127, "C12": 32.0, "C13": 40.3, "C22": 70.1, "C23": 23.9, "C33": 100, "C44": 13.6, "C55": 15.1, "C66": 17.4}, "density_g_per_cm3": 3.22, "hydrostatic_bulk_modulus_GPa": 49.9, "bulk_modulus_bounds_GPa": [49.9, 54.4], "shear_modulus_bounds_GPa": [19.2, 22.6], "universal_anisotropy_index": 0.98, "bulk_over_shear_modulus": 2.49, "young_moduli_along_x_y_z_GPa": [103, 59.9, 84.5], "linear_compressibilities_along_x_y_z_per_TPa": [3.25, 10.7, 6.11], "longitudinal_sound_speed_km_per_s": 4.98, "transverse_sound_speed_km_per_s": 2.55, "mean_sound_speed_km_per_s": 2.85, "debye_temperature_K": 356, "minimum_lattice_thermal_conductivity_W_per_m_K": 0.98}, "measured": ["Measured on CaV2O6 (C2/m): bulk modulus 49.1 GPa (powder, high-pressure synchrotron X-ray diffraction)."], "structure": {"cell": {"a": 7.894, "b": 12.336, "c": 7.554}, "sites": [["Ca", "2a", 0, 0, 0], ["Ca", "4h", 0, 0.2094, 0.5], ["V", "4k", 0.25, 0.25, 0.9174], ["V", "8l", 0.197, 0.4356, 0.2547], ["O", "4j", 0, 0.5, 0.2295], ["O", "8l", 0.0798, 0.2561, 0.7929], ["O", "8l", 0.1575, 0.0284, 0.7213], ["O", "8l", 0.2059, 0.352, 0.4263], ["O", "8l", 0.2315, 0.1304, 0.0548]], "relaxed_in": "r²SCAN", "starting_structure": "a guess, made by putting other elements into another crystal's structure, and relaxing or resizing it with learned potentials"}, "ground_state": {"method": "r²SCAN", "program": "dft", "energy_above_hull_meV_per_atom": 40, "magnetic_order": "none"}, "notes_on_the_results": {"notes": ["The remaining notes are on the crystal's structure and ground state.", "The crystal lies 40 meV per atom above another structure of this formula, one from the Materials Project in space group C2/m."]}, "run_times": {"this_property": ["r²SCAN relaxation in a fixed cell for the elastic constants, 7 runs (27 atoms, 48 k-points): from 12 s (1 step) to 51 s (6 steps) on 16 vCPUs, summing to 3.3 min."]}}